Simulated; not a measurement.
{"fragment": "H", "formula": "H", "covered_by": "O*, 24 in the cell, or 22.3 a nm²", "face": "RuAl(100)", "about": "Part of a network of reactions for the thermal atomic layer deposition of RuAl on itself. The slab was cut from the crystal at rev-vdW-DF2's lattice (a = 2.993 Å), and is 8.8 Å thick, with its lowest 57% of atoms held and Al outermost. In rev-vdW-DF2 it had the lowest surface energy of 8 endings of 5 low-index faces that aren't polar, each in its smallest cell, at chemical potentials midway between those of the film's equilibria with its two neighbouring solids. In rev-vdW-DF2's tests of this slab with Cl, CO and an adatom, a finer k-mesh than the energies' moved an energy of adsorption by up to 0.02 eV (0.9%), a wider cell (where the site was the same) by 0.02 eV (0.9%), and more held layers by 0.02 eV (1.2%), where the percentages are of those energies' mean size.", "method": "Plane-wave PAW DFT in our DFT code. rev-vdW-DF2 made the structures and vibrations, from starts that learned potentials proposed, and r²SCAN+rVV10, optB88-vdW and RPBE are single points on those structures. optB88-vdW is close kin to rev-vdW-DF2, so their agreement shows little. RPBE has no dispersion, so it binds large fragments too weakly, to the slab and to each other. A star marks what is adsorbed. Energies are electronic, with no zero-point energy unless they say so. PET-MAD ran with D3 dispersion. The slab is Al48Ru36, with its lowest 48 atoms held, in a cell of 1.07 nm² by 25 Å, with a dipole correction. Its k-mesh is 2×2 shifted for structures and 3×3 for energies, which are extrapolated from a Gaussian smearing of 0.2 eV. Each energy had a search for lower electronic states. rev-vdW-DF2's also tested for a magnet, and the other methods have spin only where it found one. In a bond or a structure the slab's atoms are marked (s) and the layer's (l), and z is from the slab's highest atom under the layer alone. Atoms count as bonded within 1.22 times the sum of their covalent radii plus 0.1 Å, and hollows of different stacking aren't told apart. Wavenumbers are with the slab held still, so by the reduced mass the stretch of a bond to one of its atoms is too low, by up to about half where that atom is much the lighter. The layer is held still too, so the stretch of a heavy atom's bond to one of its light atoms can be several times too low. The layer's copies are spectators, and whatever the equation names is added to them. Every structure has that same count, which stay whole on the slab but are arranged anew, and its energy is taken against the layer alone, as its own search arranged it, which needn't be the lowest way. What is added can squeeze the spectators into the rest of a small cell, which can cost more than on a wide face at this coverage. Only a metal atom that is added, bare or in a complex, may bond to spectators, and not if one of its ligands is their like. Any other bond to one counts as another species, and so as another step. Whether such a layer would form, or last at a process's temperature, isn't tested here.", "the_layer_alone_in_rev-vdW-DF2": {"copies_by_their_bonds": {"O to 2 Al and 2 Ru": 12, "O to 2 Al": 12}, "copies_under_a_slab_atom": 12, "it_rebuilds_the_face": "It moves atoms of the slab by up to about 1.3 Å."}, "known_errors": ["Against 9 binding energies of H, O and small molecules on Ru, Rh and Ir, derived from measurements, the mean absolute error was 0.33 eV (29% of the mean size) in rev-vdW-DF2, 0.49 (43%) in r²SCAN+rVV10, 0.33 (29%) in optB88-vdW and 0.29 (25%) in RPBE. In rev-vdW-DF2, all of them were too strong. RPBE's error is mostly that of NH₃ and two alkanes, which it binds too weakly or not at all. In rev-vdW-DF2, 7 differences between them of over 0.2 eV (0.61 on average) were 25% off, and 100% had the right sign. So rev-vdW-DF2 missed our pass mark (0.2 eV and 25%, with differences under 50% off and 85% right in sign). Trends between faces are barely tested. No measured case had a halogen, a precursor or a large ligand, or was on Mo or a compound.", "That check is of clean faces. Among spectators only two values were checked, water's binding among O on Ru and CO's barrier to burning among O on Rh (with 0.44 of a layer, against the measured 0.5), and the mean absolute error was 0.18 eV (20% of the mean size) in rev-vdW-DF2, 0.33 (37%) in r²SCAN+rVV10, 0.18 (21%) in optB88-vdW and 0.27 (30%) in RPBE. These are too few for a pass.", "A lower arrangement may exist. A fragment that is no step's reactant has seldom had such a start.", "Of 161 random states and tops on covered faces, a search twice as long from another seed found one lower by over 0.1 eV for 29 (18%), by 1.12 eV at most, and only a higher one for 25. It found one for 1 of the 2 that had none.", "In 14 random cases with no spin in the narrower cells, VASP's r²SCAN+rVV10 gave the saddles' heights over their two ends within 0.008 eV of this program's on average (1.0% of their mean size), and 0.04 eV at worst."], "search": "The learned potential PET-MAD relaxed 124 starts, and then 64 changes to the lowest. Some were set aside, as two spectators came within bonding distance (49 starts); it bonded to a spectator (38 starts); one of the slab's atoms left its site (7 starts). Another learned potential relaxed the lowest again. DFT relaxed 2 of the proposed structures.", "reaction": "0.5 H2(g) → H*", "its_energy_eV": {"covered": {"rev-vdW-DF2": -0.02, "r²SCAN+rVV10": -0.14, "optB88-vdW": 0.04, "RPBE": 0.18, "range": "0.32 eV, of values near zero (0.18 eV without RPBE)", "signs": "differ"}, "clean": {"rev-vdW-DF2": -0.19, "r²SCAN+rVV10": -0.1, "optB88-vdW": -0.25, "RPBE": -0.16}}, "rise_from_the_clean_face_eV": {"rev-vdW-DF2": 0.17, "r²SCAN+rVV10": -0.04, "optB88-vdW": 0.29, "RPBE": 0.35, "range": "0.39 eV, 184% of their mean size (0.33 eV without RPBE)", "signs": "differ"}, "in_rev-vdW-DF2": {"bonded": "H to 2 Ru", "bonded_on_the_clean_face": "H to 1 Al", "bonds_to_the_slab_Å": {"H1–Ru(s)": [1.67, 1.67]}, "bader_charge_e": -0.18, "work_function_eV": {"the_layer_alone": 7.89, "with_it": 7.9}, "wavenumbers_cm-1": "640 1066 1895", "to_the_nearest_spectators_Å": ["H1–O(l) 2.34", "H1–O(l) 2.34", "H1–O(l) 2.34"], "structure_Å": "H1 0.00 0.00 -2.03; Ru(s) -1.30 0.87 -2.61; Ru(s) 1.30 -0.87 -2.61; O(l) -2.13 -0.42 -1.14; O(l) -0.43 2.12 -1.14; O(l) 0.43 -2.12 -1.14"}, "notes_on_the_results": {"doubts": ["H*, with the layer, moves an atom of the slab by about 1.33 Å, so it doesn't simply lie on the face as that was cut."]}, "run_times": ["a search for a fragment's layers with the learned potential PET-MAD (109 atoms): 3,048 s on 16 vCPUs (AMD EPYC).", "anneals by molecular dynamics, and relaxations with a learned potential, and not DFT (108 atoms): 120 s on one shared H100.", "relaxations with a learned potential, and not DFT, 2 runs (108 to 109 atoms): 1 s each on one shared H100.", "rev-vdW-DF2 relaxation of a slab in our DFT code, 3 runs (108 to 109 atoms): 32 to 95 s each on 16 vCPUs (AMD EPYC, Intel Xeon).", "rev-vdW-DF2 single point on a slab in our DFT code, with a search for lower electronic states, 3 runs (108 to 109 atoms): 42 to 584 s each on 16 vCPUs (AMD EPYC, Intel Xeon).", "a search for a fragment's poses with the learned potential PET-MAD (85 atoms): 38 s on 16 vCPUs (AMD EPYC).", "a search for a fragment's poses among spectators with the learned potential PET-MAD (109 atoms): 638 s on 16 vCPUs (AMD EPYC).", "a search for spectators' places around a held fragment with the learned potential PET-MAD (109 atoms): 605 s on 16 vCPUs (AMD EPYC).", "r²SCAN+rVV10 single point on a slab in our DFT code, with a search for lower electronic states, 2 runs (108 to 109 atoms): 129 to 586 s each on 16 vCPUs (AMD EPYC, Intel Xeon).", "optB88-vdW single point on a slab in our DFT code, with a search for lower electronic states, 2 runs (108 to 109 atoms): 41 to 101 s each on 16 vCPUs (AMD EPYC, Intel Xeon).", "RPBE single point on a slab in our DFT code, with a search for lower electronic states, 2 runs (108 to 109 atoms): 44 to 76 s each on 16 vCPUs (AMD EPYC).", "rev-vdW-DF2 force constants of an adsorbate by finite differences in our DFT code (109 atoms): 74 s on 16 vCPUs (AMD EPYC)."]}